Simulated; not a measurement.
{"formula": "CuV2O6", "space_group": "C2/m", "property": "relaxed structure and formation energy", "method": {"name": "r²SCAN+U (U = 3 eV on Cu and 1 eV on V)", "program": "dft", "known_error": "On oxides, oxysalts and halides of mono- and divalent Cu in our tests, each left out of the fit of its elements' energies, it missed measured formation enthalpies by 0.02 eV per atom on average. Its competing phases and elements may have used one too. Put on one zero, their energies agreed within 0.13 meV per atom in nine of ten, but about one magnetic run in fifty ended in another state."}, "notes": ["The hull is built from a list of measured and predicted phases of these elements, in the same method. Most of those were relaxed by a learned potential and then loosely by DFT, which in a few left the potential's cell as it was.", "The energies of the metals with a U, and of O₂, F₂ and Cl₂, each have a shift that is fitted to measured formation enthalpies.", "A label such as O1 counts that element's sites, in the structure's order.", "The formation energy is relative to Cu's fitted energy, V's fitted energy and O₂'s fitted energy.", "The relaxed crystal is itself among the listed phases, one from the Materials Project.", "Its gap is called direct or indirect in the zone of the magnetic cell, which is twice as large as the crystal's primitive cell and folds its bands.", "In our tests on ten oxides and oxychlorides of divalent Cu, the gap in r²SCAN with a U missed measured ones by 0.4 eV on average, and was from 1.0 too narrow to 0.4 too wide.", "r²SCAN+U can choose the wrong magnetic order, or give one to a crystal that really has none."], "caution": "Some of these results are doubtful; see the notes after them.", "values": {"formation_energy_eV_per_atom": -1.986, "energy_above_hull_meV_per_atom": 1, "band_gap_eV": 1.96, "gap_is_direct": false, "least_direct_gap_eV": 2.02, "density_g_per_cm3": 4.38, "volume_Å3_per_atom": 11.0, "magnetic_order": "antiferromagnetic", "kind_of_order_is_decided_in_this_method": true, "net_moment_μB_per_formula_unit": 0.0, "dimensions_of_bonding": 3, "is_polar": false, "nearest_neighbours_Å": {"V–O": 1.65, "Cu–O": 1.89}, "neighbours": {"Cu": "6 O (2 at 1.89 and 4 at 2.23 Å, the nearest two 180° apart) [CuO₆ octahedron, uneven bonds, angles 76 to 104°]", "V": "5 O at 1.65 to 2.07 Å [distorted VO₅ square pyramid; 1 more O at 2.73 Å]", "O1": "1 V at 1.69 Å and 1 Cu at 1.89 Å (V–O–Cu 133°)", "O2": "3 V (2 at 1.85 and 1 at 2.07 Å)", "O3": "1 V at 1.65 Å and 2 Cu at 2.23 Å"}, "shortest_distances_of_other_pairs_Å": {"V–V": 3.14, "Cu–V": 3.28, "Cu–Cu": 3.51}, "lowest_mixture_of_other_formulas": [{"formula": "Cu2V2O7", "space_group": "C2/c", "share_of_atoms": 0.611, "formation_energy_eV_per_atom": -1.791, "structure_is_from": "the Materials Project"}, {"formula": "V2O5", "space_group": "P4/n", "share_of_atoms": 0.389, "formation_energy_eV_per_atom": -2.296, "structure_is_from": "our own calculations"}], "energy_above_that_mixture_meV_per_atom": 1}, "structure": {"cell": {"a": 9.199, "b": 3.511, "c": 6.501, "beta": 109.41}, "sites": [["Cu", "2a", 0, 0, 0], ["V", "4i", 0.1968, 0, 0.6624], ["O", "4i", 0.035, 0, 0.73], ["O", "4i", 0.3042, 0, 0.4291], ["O", "4i", 0.3444, 0, 0.8917]], "relaxed_in": "r²SCAN+U (U = 3 eV on Cu and 1 eV on V)", "before_relaxation": {"source": "a calculated one from the Alexandria database", "space_group": "C2/m", "cell": {"a": 9.549, "b": 3.615, "c": 6.763, "beta": 102.97}, "sites": [["Cu", "2a", 0, 0, 0], ["V", "4i", 0.2229, 0, 0.6805], ["O", "4i", 0.0652, 0, 0.7586], ["O", "4i", 0.2761, 0, 0.4047], ["O", "4i", 0.3617, 0, 0.8853]]}}, "notes_on_the_results": {"notes": ["DFT reaches this structure both by itself and after a learned potential has taken the relaxation's first steps. No distortion of lower symmetry was looked for, except any that an order of spins or orbitals brings, so the crystal may be unstable against one.", "Through its 6 O, Cu shares edges with 2 Cu, and corners with 6 V. Through its 5 O, V shares edges with 2 V, and corners with 3 Cu and 2 V (V–O–V 143°).", "The V₂O₅ in the mixture lies 11 meV per atom below a measured form, which is in space group Pmmn (COD 2020756).", "Another structure of this formula, one from the Materials Project in space group P-1, lies 5 meV per atom below the crystal, which counts as a tie, and its volume is about 10% larger.", "Occupations of the d shells' natural orbitals, out of 1 for each spin, with U = 3 eV on Cu and 1 eV on V: Cu, majority 1.00, 0.99 × 3, 0.98 and minority 1.00, 0.99 × 2, 0.98, 0.29; V, 0.38, 0.35, 0.30 × 2, 0.27 in both spins.", "The electrons with a U may settle in several states, and this is the lowest that a search found in this cell."]}, "run_times": {"relaxation_and_ground_state": ["The learned potential PET-OMat, first guess at the structure, which DFT may not use (9 atoms): 12 s on 4 vCPUs (AMD EPYC).", "r²SCAN+U single point, 18 runs: from 8 s (9 atoms, 120 k-points, spin-polarised, light settings) to 23 s (18 atoms, 60 k-points, spin-polarised, light settings) on 4 vCPUs (AMD EPYC), summing to 4.4 min.", "r²SCAN+U single point, 9 runs (spin-polarised): from 11 s (18 atoms, 64 k-points, light settings) to 32 s (36 atoms, 48 k-points, light settings) on 16 vCPUs (AMD EPYC), summing to 2.9 min.", "r²SCAN+U search for the lowest filling of the orbitals, 3 runs (spin-polarised, light settings): from 13 s (18 atoms, 16 k-points) to 18 s (9 atoms, 30 k-points) on 4 vCPUs (AMD EPYC), summing to 47 s.", "r²SCAN+U relaxation, 4 runs (spin-polarised): from 8 s (9 atoms, 108 k-points, 2 steps) to 26 s (18 atoms, 54 k-points, 12 steps) on 16 vCPUs (AMD EPYC), summing to 63 s.", "r²SCAN+U relaxation, 2 runs (9 atoms, spin-polarised): 8 s (72 k-points, 2 steps) and 28 s (60 k-points, 11 steps) on 4 vCPUs (AMD EPYC).", "r²SCAN+U single point with band energies, 3 runs (18 atoms, 225 k-points, spin-polarised): from 19 s (bands at 30 k-points) to 33 s (bands at 88 k-points) on 16 vCPUs (AMD EPYC), summing to 72 s.", "Together these used 1.8 vCPU-hours."]}}